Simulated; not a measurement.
{"formula": "MgNi3Rh3P4", "space_group": "P-6m2", "property": "relaxed structure and formation energy", "method": {"name": "r²SCAN", "program": "dft", "known_error": "On compounds other than oxides and halides in our tests, it missed measured formation enthalpies by 0.06 eV per atom and volumes by 1.6% on average. Its competing phases and elements may have used any of our builds. Put on one zero, their energies agreed within 0.13 meV per atom in nine of ten, but about one magnetic run in fifty ended in another state."}, "notes": ["A learned potential took the relaxation's first steps, and DFT finished it. No distortion of lower symmetry was looked for, except any that an order of spins or orbitals brings, so the crystal may be unstable against one.", "The hull is built from a list of measured and predicted phases of these elements, in the same method. Most of those were relaxed by a learned potential and then loosely by DFT, which in a few left the potential's cell as it was.", "In our tests the cohesive energies of 22 transition metals missed by 0.4 eV per atom on average, and a compound carries its elements' errors in proportion.", "The states at the Fermi level are averaged over about 0.1 eV.", "A label such as P1 counts that element's sites, in the structure's order.", "Our list of phases has no other structure of this formula, so none was compared."], "structure": {"cell": {"a": 6.848, "c": 3.456}, "sites": [["Mg", "1a", 0, 0, 0], ["Ni", "3k", 0.1908, 0.8092, 0.5], ["Rh", "3j", 0.5289, 0.4711, 0], ["P", "1c", "1/3", "2/3", 0], ["P", "3k", 0.8204, 0.1796, 0.5]], "relaxed_in": "r²SCAN", "before_relaxation": {"source": "a calculated one, made by putting other elements into a structure from the Materials Project or the Crystallography Open Database and relaxing it with the learned potential PET-OMat", "space_group": "P-6m2", "cell": {"a": 6.906, "c": 3.455}, "sites": [["Mg", "1a", 0, 0, 0], ["Ni", "3k", 0.191, 0.809, 0.5], ["Rh", "3j", 0.529, 0.471, 0], ["P", "1c", "1/3", "2/3", 0], ["P", "3k", 0.8196, 0.1804, 0.5]]}}, "values": {"formation_energy_eV_per_atom": -0.688, "energy_above_hull_meV_per_atom": 34, "cohesive_energy_eV_per_atom": 4.83, "band_gap_eV": 0.0, "states_at_fermi_level_per_eV_per_atom": 0.39, "unenhanced_sommerfeld_coefficient_mJ_per_K2_per_mol_of_atoms": 0.93, "density_g_per_cm3": 7.49, "volume_Å3_per_atom": 12.76, "magnetic_order": "none", "dimensions_of_bonding": 3, "is_polar": false, "nearest_neighbours_Å": {"Ni–P": 2.2, "Rh–P": 2.32, "Mg–P": 2.74}, "neighbours": {"Mg": "6 P at 2.74 Å and 6 Ni at 2.85 Å [MgP₆ trigonal prism]", "Ni": "4 P (2 at 2.20 and 2 at 2.42 Å), 4 Rh at 2.70 Å and 2 Mg at 2.85 Å [NiP₄ tetrahedron, angles 91 to 114°]", "Rh": "5 P (1 at 2.32 and 4 at 2.45 Å), 4 Ni at 2.70 Å and 2 Rh at 2.83 Å", "P1": "3 Rh at 2.32 Å and 6 Ni at 2.42 Å", "P2": "2 Ni at 2.20 Å (126° apart), 4 Rh at 2.45 Å and 2 Mg at 2.74 Å"}, "shortest_distances_of_other_pairs_Å": {"Ni–Ni": 2.93, "Mg–Rh": 3.44, "Mg–Mg": 3.46}, "lowest_mixture_of_other_formulas": [{"formula": "NiRhP", "space_group": "P4/nmm", "share_of_atoms": 0.756, "formation_energy_eV_per_atom": -0.708, "structure_is_from": "the Materials Project"}, {"formula": "Mg3P2", "space_group": "Ia-3", "share_of_atoms": 0.146, "formation_energy_eV_per_atom": -0.824, "structure_is_from": "the Materials Project"}, {"formula": "RhP2", "space_group": "P2_1/c", "share_of_atoms": 0.062, "formation_energy_eV_per_atom": -0.741, "structure_is_from": "the Materials Project"}, {"formula": "Mg2Ni12P7", "space_group": "P-6", "share_of_atoms": 0.036, "formation_energy_eV_per_atom": -0.577, "structure_is_by_analogy": true}], "energy_above_that_mixture_meV_per_atom": 34}, "notes_on_the_results": {"notes": ["Through its 6 P, Mg shares faces with 2 Mg, edges with 6 Ni and 6 Rh, and corners with 12 Rh. Through its 4 P, Ni shares edges with 2 Mg, 2 Ni and 4 Rh, and corners with 8 Ni (Ni–P–Ni 91 to 139°) and 6 Rh. Through its 5 P, Rh shares edges with 2 Mg, 4 Ni and 4 Rh, and corners with 4 Mg, 6 Ni and 6 Rh (Rh–P–Rh 120 to 131°).", "The formation energy is relative to hcp Mg, ferromagnetic fcc Ni, fcc Rh and black P (measured enthalpies usually start from red P or else from white P, which lies higher).", "No lower state came from starting with parallel or opposed spins."]}, "run_times": {"relaxation_and_ground_state": ["The learned potential PET-OMat, first guess at the structure, which DFT may not use (11 atoms): 6 s on 4 vCPUs (Intel Xeon).", "r²SCAN single point, 10 runs: from 9 s (11 atoms, 250 k-points, light settings) to 2.2 min (22 atoms, 180 k-points, spin-polarised, light settings) on 4 vCPUs, summing to 5.4 min.", "r²SCAN single point, 2 runs (22 atoms, 180 k-points, spin-polarised, light settings): 27 to 29 s each on 16 vCPUs (AMD EPYC).", "r²SCAN relaxation (11 atoms, 396 k-points, 4 steps): 11 s on 4 vCPUs (AMD EPYC 9R45).", "r²SCAN single point with band energies (11 atoms, 396 k-points, bands at 158 k-points): 37 s on 16 vCPUs (AMD EPYC).", "Together these used 47 vCPU-minutes."]}}